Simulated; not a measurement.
{"formula": "ZnInGaO4", "space_group": "R3m", "property": "vacancy", "of": {"defect": "O vacancy", "site": ["O", "3a", 0, 0, 0.3553], "charge": 0}, "method": {"name": "r²SCAN supercell, relaxed in a fixed cell", "program": "dft", "known_error": "In 25 pure metals the vacancy's energy was 0.3 eV from the measured one on average and up to 1.1 eV off, and O's in twelve oxides 0.8 eV and up to 1.9; no alloy or metallic compound was checked, and of magnetic compounds only two oxides, whose O vacancies were 0.3 and 0.9 eV too high."}, "notes": ["It is in a supercell of 84 atoms that repeats every 10.0 Å.", "In the compound the chemical potential of O is at most its element's, and wherever it is lower, the vacancy costs less by as much.", "Only the neutral defect was calculated, though in a crystal with a gap a charged one may cost less.", "An element's sites are numbered in the order in which the structure lists them.", "The remaining notes are on the crystal's structure and ground state.", "The gap of an oxide of Zn, Cd, In or tetravalent Sn in r²SCAN is often half the real one."], "values": {"formation_energy_with_its_atom_put_in_its_element_eV": 4.51, "the_same_with_no_atom_moved_eV": 4.88, "element_as": "O₂ molecules", "change_of_net_moment_muB": 0.0}, "structure": {"cell": {"a": 3.311, "c": 25.764}, "sites": [["Zn", "3a", 0, 0, 0], ["In", "3a", 0, 0, 0.2157], ["Ga", "3a", 0, 0, 0.4316], ["O", "3a", 0, 0, 0.0977], ["O", "3a", 0, 0, 0.3553], ["O", "3a", 0, 0, 0.5074], ["O", "3a", 0, 0, 0.9235]], "relaxed_in": "r²SCAN", "starting_structure": "a calculated one from the Materials Project"}, "ground_state": {"method": "r²SCAN", "program": "dft", "energy_above_hull_meV_per_atom": 22, "magnetic_order": "none"}, "notes_on_the_results": {"notes": ["Of the sites that DFT relaxed, the cheapest is O2.", "Relaxing moves the nearest atoms: 1 Ga by 0.30 Å outwards; 3 Zn by 0.28 Å inwards on average. The distances that shorten by 0.4 Å or more, to under 3.6 Å, are 3 Zn–Zn from 3.31 to 2.81 Å.", "The crystal's gap in r²SCAN is 1.77 eV, and the vacancy leaves 2.0 electrons in it, about 1.1 eV above the valence band (from 0.7 to 1.2 eV in this cell).", "A learned potential (PET-OMat) gave DFT its first guesses, and found no other low minimum by pushing the atoms around this vacancy. From the undistorted crystal, DFT reached the same energy. Also relaxed: O4, 0.01 eV higher (its largest move is Zn's 0.25 Å and its highest filled level lies about 1.0 eV above the valence band); O1, 0.11 eV higher (its largest move is Ga's 0.12 Å and its highest filled level lies about 0.8 eV above the valence band); O3, 0.12 eV higher (its largest move is Ga's 0.28 Å and its highest filled level lies about 1.5 eV above the valence band)."]}, "run_times": {"this_property": ["The learned potential PET-OMat, relaxations of a supercell with a vacancy (83 atoms, 4 defect positions): 56 s on 16 vCPUs (AMD EPYC).", "r²SCAN relaxation in a fixed cell, 6 runs (8 k-points): from 33 s (83 atoms, 5 steps) to 2.1 min (83 atoms, 9 steps) on 16 vCPUs (Intel Xeon), summing to 7.3 min.", "r²SCAN single point, 17 runs (83 atoms): from 20 s (8 k-points) to 3.7 min (3×3×3 k-mesh) on 16 vCPUs (Intel Xeon), summing to 26 min.", "r²SCAN single point, 2 runs (7 atoms): 6 s (96 k-points) and 14 s (324 k-points) on 4 vCPUs (Intel Xeon).", "r²SCAN single point (83 atoms, 3×3×3 k-mesh): 4 s on one H100 GPU.", "Together these used 9.1 vCPU-hours and 4 s of an H100.", "Its runs, timed or not, include those on the perfect crystal, but not any shared ones behind its element's energy."]}}